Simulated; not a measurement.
{"formula": "NaCuZrS3", "space_group": "Cmcm", "property": "electronic permittivity and Born charges", "method": {"name": "HSE06 perturbation theory, with the ions held, on the structure from r²SCAN", "program": "dft", "known_error": "In our tests of HSE06 on 19 crystals without moments, the electronic permittivity was typically 2% from the measured one, and at worst 35% too low."}, "notes": ["The indices and the reflectance, at normal incidence, hold well below the gap and above the vibrations, and the polarisability is by Clausius and Mossotti's relation. A single permittivity is a mean over directions, and the single index and the reflectance follow from the mean electronic permittivity. The principal indices are listed lowest first, and the birefringence is their spread.", "Tensors have x along a and y in the plane of a and b, and a Born tensor is that of the atom at its site's listed position, with a row for each direction of the field. An element's sites are numbered in the structure's order.", "The structure's stability wasn't tested in HSE06.", "The remaining notes are on the crystal's structure and ground state.", "r²SCAN puts Cu's and Ag's filled d levels too high, so such a compound's gap is typically 0.6 to 1.1 eV too narrow, and can close."], "caution": "Some of these results are doubtful; see the notes after them.", "values": {"electronic_permittivity": 6.87, "refractive_index": 2.62, "principal_refractive_indices": [2.153, 2.823, 2.827], "birefringence": 0.674, "reflectance_below_the_gap": 0.2, "electronic_polarisability_Å3_per_formula_unit": 18.6, "electronic_permittivity_tensor": [[7.99, 0, 0], [0, 4.64, 0], [0, 0, 7.97]], "born_charges_e": [{"site": "Na", "mean": 1.43, "tensor": [[1.18, 0, 0], [0, 1.83, 0], [0, 0, 1.27]]}, {"site": "Cu", "mean": -0.08, "tensor": [[0, 0, 0], [0, 0.21, 0], [0, 0, -0.44]]}, {"site": "Zr", "mean": 5.65, "tensor": [[7.56, 0, 0], [0, 2.24, 0.22], [0, -0.27, 7.15]]}, {"site": "S1", "mean": -2.28, "tensor": [[-1.39, 0, 0], [0, -1.08, 0], [0, 0, -4.37]]}, {"site": "S2", "mean": -2.36, "tensor": [[-3.68, 0, 0], [0, -1.6, 0.22], [0, 0.38, -1.81]]}]}, "structure": {"cell": {"a": 3.704, "b": 12.969, "c": 9.782}, "sites": [["Na", "4c", 0, 0.2501, 0.25], ["Cu", "4c", 0, 0.5302, 0.25], ["Zr", "4a", 0, 0, 0], ["S", "4c", 0, 0.9229, 0.25], ["S", "8f", 0, 0.3693, 0.5604]], "relaxed_in": "r²SCAN", "starting_structure": "a calculated one from the Materials Project"}, "ground_state": {"method": "r²SCAN", "program": "dft", "energy_above_hull_meV_per_atom": 0, "magnetic_order": "none"}, "notes_on_the_results": {"notes": ["Those differ slightly, which adds to the error of any difference between the runs, and can by itself fail a check.", "The field's first k-mesh was too coarse, so HSE06's response is from a finer one.", "Where the gap without exact exchange is narrow or closed, as it is here, HSE06's electronic permittivity can be far off."]}, "run_times": {"this_property": ["HSE06 single point (12 atoms, 48 k-points): 17 s on 16 vCPUs (AMD EPYC).", "HSE06 DFPT permittivity and Born charges with their ground state (12 atoms, 48 k-points): 17 min on 32 vCPUs (AMD EPYC).", "r²SCAN DFPT permittivity and Born charges with their ground state (12 atoms, 48 k-points): 67 s on 16 vCPUs (AMD EPYC).", "r²SCAN DFPT permittivity and Born charges with their ground state (12 atoms, 120 k-points, 675-point k-mesh for the density and further k-points of its own for the field's response): 1.8 min on 16 vCPUs (AMD EPYC).", "HSE06 DFPT permittivity and Born charges with their ground state (12 atoms, 144 k-points, further k-points of its own for the field's response): 3.7 min on 32 vCPUs (AMD EPYC).", "Together these used 12 vCPU-hours."]}}